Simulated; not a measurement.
{"material": "perovskite SrZrO₃ with 6 Ca for Sr in 8 formula units, with its cations in a quasi-random order, stress-free", "wanted": "its permittivity, soft modes and gap, as a capacitor's dielectric", "series": ["perovskite SrMO₃ with 6 Ca for Sr in 8 formula units, with its cations in a quasi-random order, stress-free: M changes", "perovskite SrZrO₃ with 6 M for Sr in 8 formula units, with its cations in a quasi-random order, stress-free: M changes", "perovskite SrZrO₃ with n times 1 Ca for Sr, with its cations in a quasi-random order, stress-free: the share changes", "perovskite AZrO₃ with 6 Ca for A in 8 formula units, with its cations in a quasi-random order, stress-free: A changes"], "method": "Plane-wave PAW DFT in VASP 6.6.1 (a patched build, r10), at 0 K and without spin, in a neutral periodic cell, Sr₂Ca₆Zr₈O₂₄. It has a cutoff of 600 eV, mostly the GW potentials, a correction for Pulay stress, and 8 k-points, moved a quarter of a step off Γ. Its cations' order is the one in that cell whose pair correlations are nearest to a random alloy's. The learned potential PET-MAD searched for distortions from 34 shaken starts, and PBEsol relaxed its lowest 2 minima and went on from the lowest. As the cell repeats, its remaining Sr atoms form endless rows of sites under 4 Å apart. Each functional relaxed the atoms and the lattice itself, and went on downhill wherever a vibration at Γ was unstable, alone or with a strain, whose stiffness was taken from the learned potential. So only distortions with this cell's period were tried. Force constants are by central differences: along all 117 directions in PBEsol, and along the soft and polar ones (16 in r²SCAN+rVV10 and 17 in the LDA) in the others, with PBEsol's between the rest. Optical permittivities and Born charges are by perturbation theory, which VASP doesn't have for meta-GGAs. So each permittivity that is labelled r²SCAN+rVV10 has that functional's structure and forces, but PBEsol's optical part and Born charges on that structure. For fields of 1 MV/cm, the atoms are relaxed at fixed strain under the field's forces on their zero-field Born charges, with the symmetry that the field leaves. Gaps are on a finer mesh through Γ. A hybrid's is for the r²SCAN+rVV10 structure, as PBEsol's gap there plus the hybrid's change from it on a coarse mesh. The dielectric-dependent hybrid is PBE0 with its share of exact exchange set to 1 over PBEsol's mean optical permittivity there.", "definitions": "Permittivities are relative and at fixed strain, for one domain with classical ions at 0 K, and have no part from moving walls, hopping defects or carriers. a, b and c are the conventional axes of the ideal perovskite structure, as this cell deforms them. Where it shears them, values along a, b and c are along the three perpendicular directions that lie nearest to them. A mean is a third of the trace. A numerical range is for every force constant being 0.1 eV/Å² stiffer or softer, and a permittivity is given as over a value where a direction that carries a dipole is too flat to resolve. The permittivity between two fields is the change in electric displacement over the change in field, each applied to the relaxed cell. An axis's soft mode is the lowest transverse vibration that gives at least a tenth of the ions' permittivity along it, or else the one that gives most. Where several give about a tenth, a slight change in the forces can change which that is. A negative frequency is an imaginary one. A polar distortion is one that allows a polarisation which the ions on their ideal sites wouldn't, and may be only a dopant's off-centring. Shifts are from the nearest ideal sites, less the anions' mean shift. Their polarisation has no part from the electrons, and includes that of the atoms that move around a dopant or vacancy, which isn't ferroelectricity. Space groups hold within 0.012 Å, and coordinations are Hoppe's effective ones. A cell's framework is the bonds of the cations on Zr's sites, up to 1.3 times each one's mean length. The cell counts as its phase while it keeps most of the ideal framework's bonds, gains few others, and keeps roughly its shape, so it may be tilted, distorted, or rebuilt around a dopant.", "known_errors": ["Against measurements, where the first method is judged by marks that were set beforehand. In these checks alone, a cell with any polar distortion counts as having a 1/ε of 0, since none of the measured crystals is ferroelectric.", "1/ε of zirconates, hafnates, scandates and like perovskites at room temperature, in r²SCAN+rVV10, PBEsol and the LDA: 22 values are off by a mean 10%, 13% and 11%, or with signs −2.5%, −8% and −2.3% (mark 20%). That passes.", "1/ε between undoped oxides or their axes, in r²SCAN+rVV10, PBEsol and the LDA: 20 changes are off by 23%, 24% and 26% of their mean size (mark 50%); the sign is right in 20, 20 and 20 of 20 (mark 80%). That passes. Scored again afterwards, with each polar cell's own permittivity: 20 changes are off by 24%, 26% and 26% of their mean size; the sign is right in 20, 19 and 20 of 20.", "1/ε with doping or alloying, in rutile, perovskites and MgO, where Al in rutile has only a sign, in r²SCAN+rVV10, PBEsol and the LDA: 7 changes are off by 132%, 122% and 136% of their mean size (mark 50%); the sign is right in 8, 5 and 7 of 10 (mark 80%). That misses. Scored again afterwards, with each polar cell's own permittivity: 7 changes are off by 62%, 72% and 63% of their mean size; the sign is right in 8, 6 and 7 of 10.", "The permittivity in a field has no check against measurements for such oxides.", "Undoped oxides' soft modes at room temperature, in r²SCAN+rVV10, PBEsol and the LDA: 11 values are off by a mean 17%, 27% and 15%, or with signs −14%, −27% and −9% (mark 15%). That misses.", "Undoped oxides' lattice constants at room temperature, in r²SCAN+rVV10, PBEsol and the LDA: 12 values are off by a mean 0.2%, 0.3% and 1.2%, or with signs −0.2%, −0.3% and −1.2% (mark 0.5%). That passes.", "Undoped oxides' optical permittivity, which for the first method is PBEsol's on its structure, in r²SCAN+rVV10, PBEsol and the LDA: 7 values are off by a mean 15%, 16% and 15%, or with signs 15%, 16% and 15% (mark 10%). That misses.", "Undoped oxides' gaps, mostly optical ones, in HSE06, the dielectric-dependent hybrid, r²SCAN+rVV10, PBEsol and the LDA: 18 values are off by a mean 8%, 6%, 29%, 42% and 40%, or with signs −2.6%, 3.0%, −29%, −42% and −40% (mark 10%); 11 changes are off by 38%, 20%, 38%, 48% and 43% of their mean size (mark 50%); the sign is right in 10, 11, 10, 9 and 10 of 11 (mark 80%). That passes.", "A ferroelectric cell's permittivity is that of one frozen domain. So a dopant or strain that makes it more polar can lower it here, and yet raise it at room temperature, by bringing the Curie point nearer. No such permittivity has a check against measurements.", "A finer k-mesh moved a soft mode's force constant by up to 0.1 eV/Å² in rutile, anatase and SrTiO₃, which is about 3% of a permittivity of 100, and 30% of one of 1,000. Equivalent axes can differ by as much. Four cases were repeated whole on finer meshes, which moved their gaps by under 1%.", "In the first 63 repeats in Quantum ESPRESSO, with other potentials, PBEsol's 1/ε differed by a median 3%. Soft crystals differed more: KTaO₃'s permittivity was about 330 here and 2,500 there, and BaO's 109 and 75.", "A doped cell is one arrangement, and not an average over them. So the arrangement, and the cell's shape, can decide the sign of a change, and of a trend with the share.", "The learned potential slightly favours polar forms. Of the first 135 cells that were searched again from another seed, two ended lower, by 1 and 4 meV per formula unit. "], "static_permittivity_along_a_b_c": {"r²SCAN+rVV10": [28.1, 32.6, 44.7], "PBEsol": [30.1, 35.3, 50.8], "LDA": [26.9, 31.7, 44.8]}, "mean_static_permittivity": {"r²SCAN+rVV10": 35.1, "PBEsol": 38.7, "LDA": 34.5}, "optical_permittivity_along_a_b_c": {"PBEsol on the r²SCAN+rVV10 structure": [4.72, 4.69, 4.64], "PBEsol": [4.72, 4.69, 4.64], "LDA": [4.73, 4.69, 4.63]}, "along c (the most polarisable axis in PBEsol)": {"static_permittivity's_numerical_range": {"r²SCAN+rVV10": [42.1, 47.9], "PBEsol": [47.2, 55.4], "LDA": [41.9, 48.6]}, "permittivity_between_fields_of_±1_MV_per_cm": {"r²SCAN+rVV10": 44.4, "PBEsol": 51.6, "LDA": 44.9}, "polarisation_gained_in_each_field_uC_per_cm2": {"r²SCAN+rVV10": [3.84, 3.84], "PBEsol": [4.48, 4.48], "LDA": [3.88, 3.88]}, "energy_stored_in_each_field_J_per_cm3": {"r²SCAN+rVV10": [1.9, 1.9], "PBEsol": [2.24, 2.24], "LDA": [1.93, 1.93]}}, "soft_mode_along_a_b_c_per_cm": {"r²SCAN+rVV10": [194, 109, 100], "PBEsol": [187, 104, 93], "LDA": [196, 106, 95]}, "its_share_of_the_ions'_permittivity": {"r²SCAN+rVV10": [0.14, 0.14, 0.48], "PBEsol": [0.17, 0.15, 0.55], "LDA": [0.22, 0.17, 0.46]}, "the_cell's_lowest_and_highest_optical_vibration_per_cm": {"PBEsol": [53, 763]}, "gap_eV": {"r²SCAN+rVV10": 4.52, "PBEsol": 3.96, "LDA": 3.98, "HSE06": 5.62, "dielectric-dependent hybrid": 6.03}, "dielectric-dependent_hybrid's_share_of_exact_exchange": 0.214, "space_group": {"r²SCAN+rVV10": "P2_1/m", "PBEsol": "P2_1/m", "LDA": "P2_1/m"}, "a_b_c_A": {"r²SCAN+rVV10": [4.033, 4.027, 4.02], "PBEsol": [4.025, 4.017, 4.011], "LDA": [3.991, 3.981, 3.973]}, "angles_deg": {"r²SCAN+rVV10": [90.0, 90.0, 91.6], "PBEsol": [90.0, 90.0, 91.6], "LDA": [90.0, 90.0, 91.7]}, "volume_per_formula_unit_A3": {"r²SCAN+rVV10": 65.28, "PBEsol": 64.83, "LDA": 63.11}, "mean_polar_shift_of_Zr_along_a_b_c_A": {"r²SCAN+rVV10": [0.0, 0.0, 0.0], "PBEsol": [0.0, 0.0, 0.0], "LDA": [0.0, 0.0, 0.0]}, "mean_angle_at_the_anions_that_join_octahedra_deg": {"r²SCAN+rVV10": 147.3, "PBEsol": 147.2, "LDA": 146.3}, "what_explains_them_in_r²SCAN+rVV10": {"by_element": {"Ca": {"mean_bond_A": 2.458, "shortest_bond_A": 2.326, "coordination": 6.3, "largest_shift_A": 0.31, "mean_PBEsol_born_charge_along_a_b_c_e": [2.53, 2.39, 2.37]}, "Sr": {"mean_bond_A": 2.58, "shortest_bond_A": 2.44, "coordination": 7.1, "largest_shift_A": 0.25, "mean_PBEsol_born_charge_along_a_b_c_e": [2.34, 2.63, 2.38]}, "Zr": {"mean_bond_A": 2.098, "shortest_bond_A": 2.079, "coordination": 6.0, "largest_shift_A": 0.04, "mean_PBEsol_born_charge_along_a_b_c_e": [5.9, 5.82, 5.8]}, "O": {"largest_shift_A": 0.65, "mean_PBEsol_born_charge_along_a_b_c_e": [-2.79, -2.76, -2.72]}}, "framework's_bonds": {"ideal": 48, "lost": 0, "new": 0}, "valence_edge": {"over_the_mean_potential_at_the_oxygen_cores_eV": 121.4, "elements'_shares": {"O": 0.95}}, "conduction_edge": {"over_the_mean_potential_at_the_oxygen_cores_eV": 125.93, "elements'_shares": {"Zr": 0.85, "O": 0.08}}}, "changes": {"from": "perovskite SrZrO₃, stress-free", "1000 over the mean static permittivity": {"r²SCAN+rVV10": -0.6, "PBEsol": -1.0, "LDA": -1.5, "methods_agree_on_the_sign": "yes"}, "the permittivity between fields of ±1 MV/cm along the most polarisable axis": {"r²SCAN+rVV10": 8.5, "PBEsol": 12.2, "LDA": 9.8, "methods_agree_on_the_sign": "yes"}, "the gap, in eV": {"r²SCAN+rVV10": 0.22, "PBEsol": 0.2, "LDA": 0.18, "HSE06": 0.27, "dielectric-dependent hybrid": 0.26, "methods_agree_on_the_sign": "yes"}}, "r²SCAN+rVV10_structure": {"cell_A": [[8.066, -0.11, 0.0], [-0.11, 8.054, 0.0], [0.0, 0.0, 8.041]], "fractional_positions": {"Ca": "0.0339 0.9817 0.0000; 0.9661 0.0183 0.5000; 0.0177 0.4705 0.0000; 0.9823 0.5295 0.5000; 0.5172 0.9690 0.0000; 0.4828 0.0310 0.5000", "Sr": "0.5246 0.4821 0.0000; 0.4754 0.5179 0.5000", "Zr": "0.2457 0.2464 0.2501; 0.2457 0.2464 0.7499; 0.2486 0.7526 0.2506; 0.2486 0.7526 0.7494; 0.7514 0.2474 0.2494; 0.7514 0.2474 0.7506; 0.7543 0.7536 0.2499; 0.7543 0.7536 0.7501", "O": "0.2675 0.3153 0.0000; 0.9967 0.1940 0.1974; 0.2974 0.0005 0.1887; 0.2158 0.1756 0.5000; 0.9967 0.1940 0.8026; 0.2974 0.0005 0.8113; 0.1808 0.7132 0.0000; 0.0033 0.8060 0.3026; 0.1990 0.4987 0.3028; 0.3155 0.7903 0.5000; 0.0033 0.8060 0.6974; 0.1990 0.4987 0.6972; 0.6845 0.2097 0.0000; 0.4989 0.2897 0.2973; 0.7026 0.9995 0.3113; 0.8192 0.2868 0.5000; 0.4989 0.2897 0.7027; 0.7026 0.9995 0.6887; 0.7842 0.8244 0.0000; 0.5011 0.7103 0.2027; 0.8010 0.5013 0.1972; 0.7325 0.6847 0.5000; 0.5011 0.7103 0.7973; 0.8010 0.5013 0.8028"}}, "run_times": ["a search with the learned potential PET-MAD, 3 runs (20 to 40 atoms): 64 to 295 s each on 16 vCPUs (AMD EPYC).", "PBEsol relaxation in VASP, 3 runs (40 atoms): 193 to 415 s each on 32 vCPUs (AMD EPYC).", "PBEsol forces on displaced atoms in VASP, 5 runs (40 atoms): 750 to 1,792 s each on 32 vCPUs (AMD EPYC, Intel Xeon).", "r²SCAN+rVV10 relaxation in VASP (40 atoms): 958 s on 32 vCPUs (AMD EPYC).", "PBEsol permittivity and Born charges by perturbation theory in VASP, 2 runs (40 atoms): 1,604 to 1,851 s each on 32 vCPUs (AMD EPYC).", "r²SCAN+rVV10 forces on displaced atoms in VASP, 3 runs (40 atoms): 800 to 1,043 s each on 32 vCPUs (AMD EPYC, Intel Xeon).", "r²SCAN+rVV10 relaxation under constant forces in VASP (40 atoms): 1,107 s on 32 vCPUs (AMD EPYC).", "r²SCAN+rVV10 levels on a fine mesh in VASP (40 atoms): 990 s on 32 vCPUs (AMD EPYC).", "PBEsol relaxation under constant forces in VASP (40 atoms): 284 s on 32 vCPUs (Intel Xeon).", "PBEsol levels on a fine mesh in VASP, 2 runs (40 atoms): 320 to 506 s each on 32 vCPUs (AMD EPYC, Intel Xeon).", "LDA relaxation in VASP (40 atoms): 382 s on 32 vCPUs (AMD EPYC).", "LDA forces on displaced atoms in VASP, 2 runs (40 atoms): 241 to 1,320 s each on 32 vCPUs (AMD EPYC).", "LDA permittivity and Born charges by perturbation theory in VASP (40 atoms): 1,628 s on 32 vCPUs (AMD EPYC).", "LDA relaxation under constant forces in VASP (40 atoms): 353 s on 32 vCPUs (AMD EPYC).", "LDA levels on a fine mesh in VASP (40 atoms): 655 s on 32 vCPUs (AMD EPYC).", "HSE06 single point in VASP, 3 runs (20 to 40 atoms): 479 to 1,067 s each on 32 vCPUs (AMD EPYC).", "dielectric-dependent hybrid single point in VASP (40 atoms): 909 s on 32 vCPUs (AMD EPYC).", "PBEsol relaxation in VASP, 4 runs (20 atoms): 86 to 218 s each on 16 vCPUs (AMD EPYC, Intel Xeon).", "PBEsol forces on displaced atoms in VASP, 4 runs (20 atoms): 511 to 692 s each on 16 vCPUs (AMD EPYC, Intel Xeon).", "r²SCAN+rVV10 relaxation in VASP, 2 runs (20 atoms): 686 to 877 s each on 16 vCPUs (AMD EPYC).", "PBEsol permittivity and Born charges by perturbation theory in VASP, 2 runs (20 atoms): 721 to 764 s each on 16 vCPUs (AMD EPYC).", "r²SCAN+rVV10 forces on displaced atoms in VASP, 4 runs (20 atoms): 710 to 871 s each on 16 vCPUs (AMD EPYC, Intel Xeon).", "LDA relaxation in VASP, 2 runs (20 atoms): 154 to 265 s each on 16 vCPUs (AMD EPYC).", "LDA forces on displaced atoms in VASP, 3 runs (20 atoms): 176 to 689 s each on 16 vCPUs (AMD EPYC).", "PBEsol levels on a fine mesh in VASP, 2 runs (20 atoms): 126 to 223 s each on 16 vCPUs (AMD EPYC)."]}